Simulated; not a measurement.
{"formula": "K3TlCe3S8", "space_group": "R-3m", "property": "band gap", "method": {"name": "HSE06, without phonons or spin–orbit coupling", "program": "dft", "known_error": "We have no test on such magnets, and in our tests on 44 magnetic insulators of 3d metals HSE06 missed the measured gap by 0.7 eV on average."}, "notes": ["Whether the gap is direct is judged in the zone of the magnetic cell, which is twice as large as the crystal's primitive cell and folds its bands.", "Spin–orbit coupling, which is left out, may narrow or close this gap.", "In our tests on 202 insulators with thallium, it took 0.15 eV off the gap in the median, and up to 1.0.", "HSE06 with spin–orbit coupling isn't set up here for magnets.", "The remaining notes are on the crystal's structure and ground state.", "r²SCAN leaves the 4f electron of trivalent Ce at the Fermi level, which can make an insulator a metal. A partly filled 4f shell has several states in r²SCAN, and a calculation can end in one that is up to 0.1 eV per atom above the lowest.", "r²SCAN+rVV10 can give a metal moments that are too large, or that the real one lacks, and can choose the wrong order."], "caution": "The crystal's structure or ground state is in some doubt; see the notes after the results.", "values": {"band_gap_eV": 0.77, "gap_type": "direct", "least_direct_gap_eV": 0.77, "band_gap_with_spin_orbit_eV": null, "sizes_of_the_largest_moments_within_atomic_spheres_μB": {"Ce": 0.98}}, "structure": {"cell": {"a": 8.192, "c": 22.003}, "sites": [["K", "9d", 0.5, 0, 0.5], ["Tl", "3a", 0, 0, 0], ["Ce", "9e", 0.5, 0, 0], ["S", "6c", 0, 0, 0.264], ["S", "18h", 0.167, 0.833, 0.5986]], "relaxed_in": "r²SCAN+rVV10", "starting_structure": "a calculated one from the Alexandria database"}, "ground_state": {"method": "r²SCAN+rVV10", "program": "dft", "energy_above_hull_meV_per_atom": 71, "band_gap_eV": 0.0, "band_gap_with_spin_orbit_eV": 0.0, "magnetic_order": "antiferromagnetic", "kind_of_order_is_decided_in_this_method": false}, "notes_on_the_results": {"notes": ["The structure was relaxed as a metal's, since r²SCAN+rVV10 leaves it no gap.", "The remaining notes are on the crystal's structure and ground state.", "The magnetic order is undecided, since the states that were compared may fill their orbitals differently.", "The ground state's Fermi level lies about 0.3 eV above a gap of about 0.7 eV, with 4 electrons between them for every 30 atoms."]}, "run_times": {"this_property": ["HSE06 single point with band energies, with its SCF unconverged, 2 runs (30 atoms, 12 k-points, spin-polarised): 3.0 min (bands at 11 k-points) and 4.0 min (bands at 5 k-points) on 32 vCPUs (Intel Xeon).", "HSE06 single point with band energies, 3 runs (30 atoms, 12 k-points, spin-polarised): from 1.9 h (bands at 5 k-points) to 4.7 h (bands at 11 k-points) on 32 vCPUs (Intel Xeon), summing to 9.0 h.", "PBEsol+U single point, with its SCF unconverged, 2 runs (30 atoms, 4 k-points, spin-polarised): 21 to 23 min each on 4 vCPUs (Intel Xeon).", "PBEsol+U single point (30 atoms, 4 k-points, spin-polarised): 5.3 min on 16 vCPUs (Intel Xeon).", "PBEsol+U single point (30 atoms, 4 k-points, spin-polarised): 76 s on 4 vCPUs (Intel Xeon).", "PBEsol+U search for the lowest filling of the orbitals (30 atoms, 4 k-points, spin-polarised, light settings): 16 min on 4 vCPUs (Intel Xeon).", "Together these used 298 vCPU-hours."]}}